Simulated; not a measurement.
{"formula": "CsPdAlF6", "space_group": "Pnma", "property": "effective masses", "method": {"name": "r²SCAN without spin–orbit coupling or phonons, as the bare bands' conductivity masses, averaged over each edge's carriers at 300 K", "program": "The DFT code and BoltzTraP2 26.3.1"}, "notes": ["A carrier's mass is the harmonic mean over directions.", "The distance to the next band is the least at one k-point, among the states within 0.1 eV of the edge.", "The moments are held in their order, which a real crystal may have lost at 300 K. Another order, even of nearly the same energy, can halve or double a heavy mass.", "Values are capped at 50 mₑ. A heavier mass is only rough, and the interpolation's noise can make it far too light.", "The calculated cell is nearly 2 copies of a smaller one. That folds the bands, so the next band can be the same one, brought from another wavevector.", "The remaining notes are on the crystal's structure and ground state.", "r²SCAN can choose the wrong magnetic order, or give one to a crystal that really has none."], "caution": "Some of these results are doubtful; see the notes after them.", "structure": {"cell": {"a": 7.562, "b": 7.18, "c": 10.208}, "sites": [["Cs", "4c", 0.0009, 0.25, 0.3578], ["Pd", "4c", 0.2491, 0.25, 0.7496], ["Al", "4a", 0, 0, 0], ["F", "4c", 0.0008, 0.25, 0.0222], ["F", "4c", 0.4989, 0.25, 0.8482], ["F", "8d", 0.1676, 0.0172, 0.8754], ["F", "8d", 0.1696, 0.518, 0.1231]], "relaxed_in": "r²SCAN", "starting_structure": "a calculated one from the Materials Project"}, "values": {"electron_mass_mₑ": "over 50", "electron_masses_by_direction_mₑ": {"along b": "over 50", "along c": "over 50", "along a": "over 50"}, "electron_density_of_states_mass_mₑ": 31, "effective_density_of_conduction_states_at_300_K_per_cm3": 4.4e+21, "distance_to_the_next_conduction_band_of_its_spin_eV": 0.0, "hole_mass_mₑ": 7.5, "hole_masses_by_direction_mₑ": {"along a": 2.5, "along c": "over 50", "along b": "over 50"}, "hole_density_of_states_mass_mₑ": 14, "effective_density_of_valence_states_at_300_K_per_cm3": 1.3e+21, "distance_to_the_next_valence_band_of_its_spin_eV": 0.0}, "ground_state": {"method": "r²SCAN", "program": "dft", "energy_above_hull_meV_per_atom": 0, "magnetic_order": "antiferromagnetic"}, "notes_on_the_results": {"notes": ["Electrons: 51 mₑ along b, 270 along c and 470 along a, with a harmonic mean of 120. Their density-of-states mass, with all bands and valleys, is 31.2 mₑ. Two bands of one spin meet at the edge, to within 5 meV.", "Holes: 2.55 mₑ along a, 200 along c and 370 along b, with a harmonic mean of 7.51. Their density-of-states mass, with all bands and valleys, is 13.9 mₑ. At the edge's own wavevector, the next band of its spin lies 0.02 eV lower. Among the states within 0.1 eV of the edge, that vertical distance falls to zero.", "The gap of these bands, 1.99 eV, is well under HSE06's, 3.82, so their edges may be other states than the real ones, or have other shapes.", "The remaining notes are on the crystal's structure and ground state.", "The crystal's structure is within 0.1 Å of space group Imma.", "Without a U, the gap in r²SCAN of a compound with moments on an open d shell can be several times too narrow."], "on_the_method": {"known_error": "We have no test on magnets or on bands as narrow as its electrons' and holes', whose masses depend strongly on the functional, and whose real carriers often hop as small polarons."}}, "run_times": {"this_property": ["r²SCAN single point with band energies, 5 runs (36 atoms, 72 k-points, spin-polarised): from 30 s (bands at 1 k-point) to 2.4 min (bands at 320 k-points) on 16 vCPUs (AMD EPYC), summing to 7.2 min.", "BoltzTraP2, band interpolation and Boltzmann transport (36 atoms, 14 bands, 211 irreducible k-points): 3 s on 4 vCPUs (AMD EPYC).", "Together these used 1.9 vCPU-hours."]}}